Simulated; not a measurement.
{"material": "amorphous SiO₂/largely crystalline HfO₂ with an oxide layer of 50% Al and 50% Sn", "family": "dipole layers between amorphous silica and largely crystalline hafnia", "design": {"dopant": "Al", "codopant": "Sn", "share": 50}, "added_cations_1e14_per_cm2": {"Al": 3.63, "Sn": 3.63}, "method": "Learned potentials made this structure. NEP89 quenched the two films, and PET-MAD relaxed them, and then, with every mass set to 25 u, melted the middle of the stack at 5000 K, held it at 3200 K for 4.5 ps, cooled it to 1400 K in 9 ps and then to 100 K, and relaxed it. r²SCAN at 500 eV (PAW, Γ point, dipole correction) then relaxed it for up to 12 steps, towards 0.12 eV/Å. Atoms tagged 0 stayed where the potentials put them, and those tagged 2 moved as one body. The undoped stacks' and crystalline oxides' values were calculated beforehand in the DFT code, with the same PAW files. A threshold shift is the vacuum step of a blank, which is the same stack with a layer of HfO₂, less this stack's.", "check_against_measurements": "This method missed its check: for six elements, differences between mean shifts were 0.32 V off, where 0.25 was allowed and predicting no change gives 0.44. That supports a large change's direction, and not its size. The other quantities are unchecked. Measured with Al alone, in other stacks: +40 mV for each 10¹⁴/cm² (Suarez-Segovia et al., IEEE Electron Device Letters), and +0.12 V for 0.56 nm of its oxide (Zheng et al., IEEE Transactions on Electron Devices, 2022). No measured shift was compared for Sn.", "limits": "There is no silicon channel, gate metal or fixed charge, and the layer was put at the interface by hand. The potentials have no explicit long-range electrostatics. PET-MAD's energies favour large dipoles more than r²SCAN's do, so it probably exaggerates differences between layers. The slab's free faces can set its gap. The melt's height is fixed by an assumed volume for each oxide, which the added thickness mostly repeats.", "note": "This is one small glass. Its step scatters from glass to glass by 0.6 to 1.2 V, depending on the layer, so only the mean of many is a prediction. A state's shares are as the DFT code divides it among the atoms, and another division would give other shares.", "zero_of_the_shifts": "The blank only adds HfO₂ to HfO₂, which should shift nothing, yet its vacuum step lies 0.26 ± 0.05 V from that of the stack with no layer, for an unknown cause. So the zero of these shifts is unsure by about that much, and those from the blank were mostly more negative than the measured ones.", "threshold_shift_of_all_cells_V": {"mean": 0.034, "standard_error": 0.079, "cells": 118, "mean_from_the_stack_with_no_layer": 0.298}, "r2SCAN": {"vacuum_step_hafnia_less_silica_eV": -2.205, "slab_gap_eV": 3.253, "highest_filled_state_shares": {"O": 0.95, "Si": 0.02, "Hf": 0.01, "Al": 0.01, "Sn": 0.0}, "lowest_empty_state_shares": {"O": 0.54, "Si": 0.01, "Hf": 0.16, "Al": 0.0, "Sn": 0.29}, "threshold_shift_V": 1.255, "largest_force_left_eV_per_angstrom": 0.059, "dopants": {"Al": {"effective_coordination_number": 4.3, "oxygen_bond_angstrom": 1.798, "share_of_its_oxygens_on_Si": 0.59, "share_of_its_oxygens_on_Hf": 0.53}, "Sn": {"effective_coordination_number": 5.06, "oxygen_bond_angstrom": 2.043, "share_of_its_oxygens_on_Si": 0.45, "share_of_its_oxygens_on_Hf": 0.7}}, "Si_O_Si_bridges": 40, "oxygens_on_one_Si": 17, "O_O_bonds": 0}, "structure_from_the_learned_potentials": {"cell_angstrom": [10.5, 10.5, 29.0], "elements": "O O O O Si O O Si O O O Si O O Si O O Si O O O O O O O O O O Si O Si O Si O O Si O Si O O O O Si O Si O O Si O O Si Si Si O O Si O O O O O Si Si O Si Si O Si Si Si O O O O O O O O O O Hf Hf Hf Hf Hf O Hf O O Hf Hf O O O O O O O O Hf O O O Hf Hf O Hf O O Hf Hf O Hf O O Hf O O O O O O Hf O O Hf Hf Hf O O Hf Hf Hf O Hf O O O O O O O O O Al O Al O Al O O O O O Sn Sn O Al O O O O Sn O O Sn", "tags": "0100001010110000100011001011011001110111011010101010100011111110001101102121212122212111221212222211221212211112222121111221121121112222111112211111111111111111111111", "positions_angstrom": [[1.927, 1.31, 7.762], [0.389, 9.278, 12.185], [3.949, 4.829, 5.991], [0.362, 1.265, 5.641], [1.901, 1.433, 6.129], [4.692, 8.739, 5.507], [6.651, 6.384, 12.598], [2.369, 4.428, 6.121], [0.531, 7.91, 14.095], [0.579, 6.617, 7.565], [1.046, 6.422, 11.954], [6.598, 6.512, 14.223], [9.398, 4.539, 7.342], [5.057, 4.369, 8.192], [8.849, 8.543, 6.187], [2.846, 0.21, 5.615], [6.571, 1.195, 14.374], [0.757, 1.27, 8.879], [10.086, 7.746, 5.466], [2.122, 8.178, 5.986], [6.924, 0.682, 11.421], [8.968, 5.754, 11.57], [7.41, 8.107, 5.554], [7.438, 3.297, 8.567], [5.526, 2.661, 10.248], [5.612, 6.641, 6.801], [4.757, 8.066, 9.81], [2.582, 8.412, 11.383], [5.364, 5.053, 6.761], [2.586, 5.692, 16.338], [1.744, 4.662, 15.323], [6.166, 9.104, 7.625], [8.04, 3.655, 7.09], [2.36, 3.976, 11.452], [0.169, 5.134, 9.68], [8.73, 8.167, 9.384], [9.86, 1.13, 8.074], [1.648, 8.299, 12.797], [1.471, 3.437, 16.407], [0.74, 2.54, 9.882], [2.357, 2.89, 5.568], [8.486, 9.666, 9.928], [7.415, 6.096, 11.184], [6.804, 4.389, 6.28], [2.017, 2.586, 10.885], [1.598, 4.3, 7.577], [4.922, 8.572, 12.474], [5.981, 8.136, 6.317], [4.413, 0.886, 12.065], [1.528, 5.65, 5.366], [4.657, 1.337, 10.469], [9.491, 1.085, 6.487], [6.121, 3.841, 9.357], [8.904, 10.156, 6.035], [3.611, 9.394, 7.813], [0.962, 7.053, 6.048], [6.214, 2.511, 16.502], [10.088, 7.608, 10.056], [7.52, 7.283, 10.047], [0.93, 10.5, 9.879], [6.604, 4.949, 10.415], [8.3, 10.365, 11.369], [4.069, 7.769, 11.272], [8.875, 8.168, 7.761], [4.966, 9.235, 8.704], [0.256, 5.11, 8.08], [3.931, 6.211, 11.608], [10.366, 6.222, 10.853], [3.306, 9.262, 6.213], [0.542, 0.181, 11.439], [5.122, 0.129, 9.516], [8.444, 2.309, 6.267], [2.62, 6.658, 23.572], [2.575, 0.095, 19.953], [2.616, 1.408, 23.575], [5.255, 6.208, 17.519], [6.118, 9.098, 23.63], [9.205, 2.701, 19.15], [4.365, 1.448, 21.62], [0.246, 5.43, 15.36], [9.619, 5.286, 22.1], [4.368, 2.701, 23.204], [0.869, 7.95, 23.202], [7.9, 1.082, 15.935], [7.867, 7.951, 23.202], [2.368, 4.525, 13.911], [0.486, 6.765, 19.457], [9.68, 0.256, 20.07], [7.867, 1.45, 21.62], [0.868, 2.7, 23.203], [0.871, 1.237, 19.453], [2.619, 9.098, 23.634], [4.402, 3.714, 18.03], [0.87, 4.172, 21.814], [0.864, 1.449, 21.618], [2.619, 3.849, 23.632], [9.617, 6.655, 23.572], [7.866, 6.7, 21.617], [2.699, 7.235, 13.816], [2.761, 9.596, 18.07], [6.116, 6.657, 23.572], [9.618, 3.846, 23.625], [2.752, 5.66, 19.671], [2.621, 0.036, 22.105], [4.85, 1.152, 15.764], [6.118, 1.408, 23.575], [6.118, 5.287, 22.101], [9.511, 5.392, 20.066], [8.022, 7.122, 14.695], [1.484, 7.477, 15.942], [4.645, 1.815, 19.383], [7.868, 9.423, 21.814], [6.118, 0.037, 22.104], [9.619, 9.095, 23.626], [6.119, 3.848, 23.629], [7.931, 1.074, 19.445], [4.366, 6.698, 21.615], [3.169, 1.822, 10.065], [7.494, 7.992, 17.482], [9.569, 0.837, 11.619], [6.163, 5.404, 19.978], [4.368, 4.171, 21.815], [4.368, 7.949, 23.202], [10.11, 8.283, 16.367], [4.055, 0.809, 17.734], [7.869, 2.701, 23.203], [5.747, 8.3, 16.889], [7.931, 4.282, 19.532], [4.368, 9.421, 21.816], [2.302, 2.712, 19.299], [2.449, 4.26, 18.082], [4.592, 6.537, 19.412], [9.62, 0.036, 22.102], [0.872, 9.423, 21.816], [2.619, 5.286, 22.102], [7.868, 4.173, 21.813], [6.022, 0.355, 19.921], [0.502, 5.193, 18.099], [2.451, 9.62, 13.587], [1.724, 7.805, 18.113], [7.93, 4.789, 17.57], [9.619, 1.404, 23.575], [0.867, 6.697, 21.618], [6.187, 10.208, 16.54], [3.925, 8.506, 14.21], [1.143, 0.207, 17.826], [9.028, 8.815, 17.7], [9.067, 10.434, 14.94], [3.033, 0.751, 13.282], [4.538, 8.402, 18.66], [6.334, 5.08, 14.952], [3.358, 1.756, 14.658], [8.474, 0.092, 17.755], [6.535, 2.725, 19.364], [9.222, 8.617, 14.345], [6.039, 10.319, 12.961], [3.145, 8.721, 16.131], [2.557, 5.441, 12.401], [9.72, 8.112, 19.146], [4.708, 10.078, 14.428], [9.072, 2.675, 16.008], [8.008, 9.299, 12.658], [9.797, 4.278, 16.739], [5.45, 7.554, 14.894], [1.646, 1.323, 12.082], [5.993, 4.464, 16.802]]}, "structure_after_r2SCAN": {"cell_angstrom": [10.5, 10.5, 29.0], "elements": "O O O O Si O O Si O O O Si O O Si O O Si O O O O O O O O O O Si O Si O Si O O Si O Si O O O O Si O Si O O Si O O Si Si Si O O Si O O O O O Si Si O Si Si O Si Si Si O O O O O O O O O O Hf Hf Hf Hf Hf O Hf O O Hf Hf O O O O O O O O Hf O O O Hf Hf O Hf O O Hf Hf O Hf O O Hf O O O O O O Hf O O Hf Hf Hf O O Hf Hf Hf O Hf O O O O O O O O O Al O Al O Al O O O O O Sn Sn O Al O O O O Sn O O Sn", "tags": "0100001010110000100011001011011001110111011010101010100011111110001101102121212122212111221212222211221212211112222121111221121121112222111112211111111111111111111111", "positions_angstrom": [[1.927, 1.31, 7.762], [0.502, 9.549, 12.339], [3.949, 4.829, 5.991], [0.362, 1.265, 5.641], [1.901, 1.433, 6.129], [4.692, 8.739, 5.507], [6.728, 6.647, 12.498], [2.369, 4.428, 6.121], [0.687, 7.952, 13.985], [0.579, 6.617, 7.565], [1.091, 6.208, 11.873], [6.814, 6.799, 14.105], [9.398, 4.539, 7.342], [5.057, 4.369, 8.192], [8.849, 8.543, 6.187], [2.846, 0.21, 5.615], [6.842, 1.482, 14.153], [0.757, 1.27, 8.879], [10.086, 7.746, 5.466], [2.122, 8.178, 5.986], [7.014, 0.796, 11.246], [8.961, 5.769, 11.538], [7.41, 8.107, 5.554], [7.438, 3.297, 8.567], [5.536, 2.727, 10.234], [5.612, 6.641, 6.801], [4.743, 8.108, 9.844], [2.607, 8.501, 11.484], [5.364, 5.053, 6.761], [2.986, 5.86, 16.185], [2.02, 4.84, 15.26], [6.166, 9.104, 7.625], [8.04, 3.655, 7.09], [2.662, 3.981, 11.262], [0.117, 5.096, 9.659], [8.823, 8.204, 9.376], [9.86, 1.13, 8.074], [1.839, 8.635, 12.936], [1.768, 3.667, 16.431], [0.799, 2.577, 9.843], [2.357, 2.89, 5.568], [8.655, 9.727, 9.887], [7.448, 6.186, 11.114], [6.804, 4.389, 6.28], [2.14, 2.631, 10.747], [1.598, 4.3, 7.577], [4.979, 8.79, 12.457], [5.981, 8.136, 6.317], [4.507, 1.026, 12.0], [1.528, 5.65, 5.366], [4.712, 1.378, 10.383], [9.491, 1.085, 6.487], [6.143, 3.895, 9.345], [8.904, 10.156, 6.035], [3.611, 9.394, 7.813], [0.962, 7.053, 6.048], [6.597, 2.84, 16.349], [10.146, 7.61, 10.094], [7.566, 7.37, 9.992], [0.967, 10.548, 9.931], [6.597, 5.039, 10.382], [8.401, 10.507, 11.26], [4.122, 7.885, 11.338], [8.875, 8.168, 7.761], [4.966, 9.235, 8.704], [0.256, 5.11, 8.08], [4.007, 6.344, 11.716], [10.385, 6.177, 10.844], [3.306, 9.262, 6.213], [0.61, 0.386, 11.47], [5.184, 0.137, 9.49], [8.444, 2.309, 6.267], [3.052, 7.145, 23.373], [2.99, 0.455, 19.77], [3.048, 1.896, 23.376], [5.61, 6.574, 17.382], [6.55, 9.585, 23.432], [9.646, 3.26, 18.695], [4.797, 1.936, 21.422], [0.579, 5.669, 15.405], [10.051, 5.774, 21.901], [4.8, 3.189, 23.006], [1.301, 8.438, 23.003], [8.248, 1.416, 15.666], [8.299, 8.438, 23.003], [2.539, 4.647, 13.811], [0.876, 7.207, 19.303], [10.1, 0.822, 19.861], [8.299, 1.938, 21.421], [1.3, 3.188, 23.004], [1.375, 1.607, 19.235], [3.051, 9.586, 23.435], [4.815, 4.06, 17.876], [1.302, 4.659, 21.615], [1.296, 1.937, 21.42], [3.051, 4.337, 23.433], [10.049, 7.142, 23.374], [8.297, 7.188, 21.419], [2.888, 7.583, 13.97], [3.162, 9.928, 17.852], [6.548, 7.145, 23.373], [10.05, 4.334, 23.427], [3.192, 6.05, 19.556], [3.053, 0.524, 21.906], [5.197, 1.522, 15.601], [6.55, 1.896, 23.376], [6.55, 5.774, 21.902], [9.891, 5.859, 19.875], [8.259, 7.374, 14.565], [1.763, 7.657, 15.824], [5.052, 2.242, 19.161], [8.3, 9.911, 21.616], [6.55, 0.525, 21.906], [10.051, 9.582, 23.427], [6.551, 4.336, 23.43], [8.356, 1.583, 19.194], [4.798, 7.186, 21.416], [3.216, 1.768, 9.935], [7.902, 8.382, 17.408], [9.629, 1.018, 11.567], [6.582, 5.902, 19.796], [4.8, 4.659, 21.616], [4.8, 8.436, 23.003], [10.463, 8.614, 16.234], [4.456, 1.163, 17.562], [8.301, 3.189, 23.004], [6.176, 8.674, 16.755], [8.275, 4.824, 19.328], [4.8, 9.909, 21.617], [2.817, 3.064, 19.159], [2.857, 4.675, 17.984], [4.984, 7.002, 19.244], [10.052, 0.524, 21.904], [1.304, 9.91, 21.617], [3.051, 5.774, 21.903], [8.3, 4.661, 21.614], [6.487, 0.83, 19.706], [0.941, 5.58, 18.011], [2.603, 9.942, 13.654], [2.159, 8.121, 17.986], [8.264, 5.222, 17.365], [10.05, 1.892, 23.376], [1.299, 7.185, 21.419], [6.579, 10.555, 16.33], [4.173, 8.795, 14.256], [1.557, 0.553, 17.624], [9.428, 9.237, 17.556], [9.399, 10.694, 14.739], [3.193, 1.044, 13.26], [4.97, 8.844, 18.507], [6.504, 5.365, 14.796], [3.63, 2.083, 14.577], [8.851, 0.515, 17.557], [6.968, 3.219, 19.195], [9.463, 8.863, 14.179], [6.187, 10.532, 12.852], [3.509, 9.0, 16.044], [2.623, 5.412, 12.226], [10.169, 8.618, 19.017], [4.932, 10.387, 14.37], [9.398, 3.01, 15.766], [8.11, 9.498, 12.592], [10.182, 4.407, 16.821], [5.756, 7.895, 14.81], [1.752, 1.506, 12.05], [6.352, 4.805, 16.654]]}, "run_times": ["melt and quench of 2 cells with the learned potential PET-MAD, 64 runs (166 atoms): 2,218 to 4,771 s each on 4 vCPUs (AMD EPYC, Intel Xeon).", "r²SCAN relaxation, 128 runs (166 atoms): 93 to 1,556 s each on 16 vCPUs (AMD EPYC, Intel Xeon).", "HSE06 single point, 4 runs (166 atoms): 420 to 564 s each on 16 vCPUs (AMD EPYC)."]}